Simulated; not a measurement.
{"step": "cyclo[CH(SiH)CHCHCHCH]* → cyclo[CH(Si)CHCHCHCH]* + H*", "face": "NiSi(111)", "about": "Part of a network of reactions for the thermal atomic layer deposition of NiSi on itself. The slab was cut from the crystal at rev-vdW-DF2's lattice (a = 5.156, b = 3.364, c = 5.600 Å), and is 8.2 Å thick, with its lowest 57% of atoms held and Ni and Si outermost. In rev-vdW-DF2 it had the lowest surface energy, by only 1 to 3%, of 39 endings of 9 low-index faces that aren't polar, each in its smallest cell, at chemical potentials midway between those of the film's equilibria with its two neighbouring solids. In rev-vdW-DF2's tests of this slab with Cl, CO and an adatom, a finer k-mesh than the energies' moved an energy of adsorption by up to 0.01 eV (0.8%), a wider cell (where the site was the same) by 0.009 eV (0.7%), and more held layers by 0.03 eV (2.3%), where the percentages are of those energies' mean size.", "method": "Plane-wave PAW DFT in our DFT code. rev-vdW-DF2 made the structures and vibrations, from starts that learned potentials proposed, and r²SCAN+rVV10, optB88-vdW and RPBE are single points on those structures. optB88-vdW is close kin to rev-vdW-DF2, so their agreement shows little, and RPBE has no dispersion, so it binds large fragments too weakly. A star marks what is adsorbed. Each fragment is alone in its cell on a clean face, where a film that grows is crowded and rough. Energies are electronic, with no zero-point energy unless they say so. The slab is Ni42Si48, with its lowest 51 atoms held, in a cell of 1.16 nm² by 25 Å, with a dipole correction. Its k-mesh is 2×2 shifted for structures and 3×3 shifted for energies, which are extrapolated from a Gaussian smearing of 0.2 eV. Each energy had a search for lower electronic states. rev-vdW-DF2's also tested for a magnet, and the other methods have spin only where it found one. Wavenumbers are with the slab held still, so by the reduced mass the stretch of a bond to one of its atoms is too low, by up to about half where that atom is much the lighter. Reactants and products are each at their lowest found, and apart, from runs that aren't among those timed here. Atoms count as bonded within 1.22 times the sum of their covalent radii plus 0.1 Å, and hollows of different stacking aren't told apart.", "search": "The learned potential PET-MAD began 18 scans and 40 guesses with the bonds half made, and refined the lowest, which it also tried at 24 other places. Another learned potential climbed from 32 copies of the lowest tops. DFT tried 2 of the lowest paths, and a lower one may exist. Moves between sites and conformers are taken to be faster than the step. One calculator jumped between all these structures, which is the likely cause of any warning on its trajectory's energy.", "known_errors": ["Against 15 barriers of small molecules on Ru, Rh, Ir and NiAl, derived from measurements (three are those of functionals that match molecular beams, one of them RPBE), the mean absolute error was 0.41 eV (46% of the mean size) in rev-vdW-DF2, 0.50 (55%) in r²SCAN+rVV10, 0.35 (39%) in optB88-vdW and 0.16 (18%) in RPBE. On average rev-vdW-DF2 put the 7 from the gas 0.56 eV (77%) too low, the 5 splittings on the surface 0.29 eV (31%) too low and the 3 recombinations 0.28 eV (22%) too high. In rev-vdW-DF2, 29 differences between them of over 0.2 eV (0.87 on average) were 58% off, and 86% had the right sign. So rev-vdW-DF2 missed our pass mark (0.2 eV and 25%, with differences under 50% off and 85% right in sign). RPBE met it. Trends between faces are barely tested. No measured case had a halogen, a precursor or a large ligand, or was on Mo or a silicide.", "A random 162 steps were searched again on PET-MAD alone, about three times as hard and from another seed. In rev-vdW-DF2 its top was over 0.1 eV lower (about 14% of a typical barrier) in 24, and that much higher in 11. Only 10 of the lower ones were converged saddles that lead to the products, and those were at most 0.5 eV lower.", "As a test of the program alone, VASP made r²SCAN+rVV10 single points on the same structures for 1099 steps of smaller fragments without spin. Its barriers differed from our DFT code's by a mean 0.004 eV (0.6% of their mean size), and by at most 0.03."], "outcome": "The top is a saddle that was converged on DFT's forces, with a negative curvature along its mode. DFT relaxations from its two sides gave the structures before and after it. Those could stop at 0.05 eV/Å, so either may be a shelf and no true minimum. The saddle's mode hardly changes the reacting Si–H distance, so it's mainly another motion, such as a turn, a slide or an approach to the slab.", "top_above_the_reactants_eV": {"rev-vdW-DF2": 0.59, "r²SCAN+rVV10": 0.57, "optB88-vdW": 0.55, "RPBE": 0.51, "range": "0.08 eV, 14% of their mean size (0.04 eV without RPBE)"}, "reaction_energy_eV": {"rev-vdW-DF2": -0.63, "r²SCAN+rVV10": -0.78, "optB88-vdW": -0.67, "RPBE": -0.76, "range": "0.15 eV, 21% of their mean size (0.15 eV without RPBE)", "signs": "agree"}, "rates": {"about": "By transition-state theory, at kT/h over the highest in free energy of the top and the two sides, with no tunnelling, diffusion or count of equivalent paths. Where two fragments meet, a constant is per site, and is to be multiplied by both coverages. The adsorbate's atoms vibrate harmonically on a rigid slab, with imaginary modes and those under 50 cm⁻¹ raised to that, which understates the entropy of what is loosely bound.", "°C": [200, 300, 400], "forward": {"rev-vdW-DF2_zero_point_change_to_the_top_eV": -0.05, "rev-vdW-DF2_prefactor_over_the_top_at_300_°C_per_s": "4.1e+13", "log10_rate_constant_per_s": {"rev-vdW-DF2": [7.8, 8.9, 9.7], "r²SCAN+rVV10": [8.0, 9.1, 9.8], "optB88-vdW": [8.2, 9.2, 9.9], "RPBE": [8.6, 9.6, 10.3], "range": [0.8, 0.7, 0.6], "range_without_RPBE": [0.4, 0.3, 0.2]}}, "backward": {"rev-vdW-DF2_zero_point_change_to_the_top_eV": -0.06, "rev-vdW-DF2_prefactor_over_the_top_at_300_°C_per_s": "1.0e+13", "log10_rate_constant_per_s": {"rev-vdW-DF2": [0.6, 2.8, 4.4], "r²SCAN+rVV10": [-0.7, 1.7, 3.4], "optB88-vdW": [0.5, 2.8, 4.3], "RPBE": [0.1, 2.4, 4.0], "range": [1.3, 1.1, 1.0], "range_without_RPBE": [1.3, 1.1, 1.0]}}}, "in_rev-vdW-DF2": {"apart": {"cyclo[CH(SiH)CHCHCHCH]*": "Si to 1 Ni and 1 Si; C to 1 Ni; C to 1 Si (×3)", "H*": "H to 1 Si", "cyclo[CH(Si)CHCHCHCH]*": "Si to 2 Ni and 3 Si; C to 1 Si (×2)"}, "along_the_path": {"before": {"eV_against_the_top_on_the_structures_mesh": -0.25, "parting_Si1–H2_Å": 1.52, "bonded": "Si to 1 Ni and 3 Si; C to 1 Si (×2)"}, "top": {"eV_against_the_top_on_the_structures_mesh": 0.0, "parting_Si1–H2_Å": 1.57, "bonded": "Si to 1 Ni and 2 Si; C to 1 Si (×2)"}, "after": {"eV_against_the_top_on_the_structures_mesh": -1.13, "parting_Si1–H2_Å": 4.32, "bonded": "Si to 2 Ni and 3 Si; H to 1 Si; C to 1 Si (×2)"}}, "at_the_top": {"bonds_to_the_slab_Å": {"Si1–Si(s)": [2.38, 2.42], "Si1–Ni(s)": [2.44], "C9–Si(s)": [1.97], "C11–Si(s)": [1.94]}, "own_bonds_Å": {"Si1–H2": 1.57, "Si1–C3": 1.94, "C3–C5": 1.5, "C5–C7": 1.35, "C7–C9": 1.49, "C3–C11": 1.56, "C9–C11": 1.55}, "bader_charge_e": -1.08, "bader_charges_e": {"Si1": 1.18, "C3": -0.58, "C5": -0.04, "C7": -0.04, "C9": -0.55, "C11": -0.6}, "work_function_eV": {"clean": 4.92, "with_it": 4.36}, "d_band_centre_of_the_bonded_atoms_when_clean_eV": -2.19, "largest_move_of_a_slab_atom_Å": 0.33, "wavenumbers_cm-1": "73i 119 137 191 220 258 280 306 358 444 522 594 644 725 738 775 877 901 918 979 1009 1011 1043 1080 1093 1150 1213 1217 1314 1558 1648 2905 2908 2940 3084 3105", "structure_Å": "Si1 0.00 0.00 0.85; H2 -1.21 -0.93 1.22; C3 0.41 1.35 2.19; H4 0.87 0.76 3.01; C5 -0.72 2.19 2.69; H6 -1.58 1.77 3.22; C7 -0.54 3.50 2.42; H8 -1.24 4.29 2.69; C9 0.71 3.76 1.66; H10 1.35 4.54 2.10; C11 1.41 2.37 1.59; H12 2.33 2.38 2.19; Ni(s) 0.97 0.37 -1.36; Si(s) -1.08 1.43 -0.78; Si(s) 1.84 -1.29 0.09; Si(s) 0.26 4.37 -0.16; Si(s) 2.09 2.04 -0.20"}}, "run_times": ["a search for a fragment's poses with the learned potential PET-MAD (102 atoms): 878 s on 16 vCPUs (AMD EPYC).", "a search for a step's saddles with the learned potential PET-MAD (102 atoms): 816 s on 16 vCPUs (AMD EPYC).", "rev-vdW-DF2 search for a saddle and its ends in our DFT code, with the learned potential PET-MAD choosing the steps (102 atoms): 1,198 s on 16 vCPUs (AMD EPYC).", "rev-vdW-DF2 relaxation of a slab in our DFT code (90 atoms): 40 s on 16 vCPUs (AMD EPYC).", "rev-vdW-DF2 single point on a slab in our DFT code, with a search for lower electronic states, 3 runs (90 to 102 atoms): 27 to 333 s each on 16 vCPUs (AMD EPYC).", "r²SCAN+rVV10 single point on a slab in our DFT code, with a search for lower electronic states, 2 runs (90 to 102 atoms): 126 to 228 s each on 16 vCPUs (AMD EPYC).", "optB88-vdW single point on a slab in our DFT code, with a search for lower electronic states, 2 runs (90 to 102 atoms): 44 to 54 s each on 16 vCPUs (AMD EPYC).", "RPBE single point on a slab in our DFT code, with a search for lower electronic states, 2 runs (90 to 102 atoms): 29 to 63 s each on 16 vCPUs (AMD EPYC).", "searches for saddles and their ends with a learned potential, and not DFT (102 atoms): 13 s on one shared H100.", "rev-vdW-DF2 force constants of an adsorbate by finite differences in our DFT code, 2 runs (102 atoms): 657 to 684 s each on 16 vCPUs (AMD EPYC)."]}